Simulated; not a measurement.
{"formula": "ScPSe3S", "space_group": "P-1", "property": "refractive index and optical absorption", "method": {"name": "r²SCAN+rVV10 by independent particles, moved to HSE06's gap, without excitons, local fields, phonons or spin–orbit coupling", "program": "dft", "known_error": "In our tests on 54 crystals with direct gaps over 1.2 eV, it missed the refractive index measured below the gap by 3% on average, while Abbe numbers were about a quarter too high, and absorption near the edge was often only half the measured."}, "notes": ["Local fields would lower the index and the absorption most for light polarised perpendicular to its layers. In our tests on four layered semiconductors, that index less the one within the layers was 0.2 to 0.6 too high, so a large birefringence may be half the real one, and a small one many times too small or of the wrong sign.", "The onsets share the error of HSE06's gap. In our tests on 150 semiconductors to which it gave 1 to 4 eV, HSE06 missed the measured gap by 0.3 eV on average, and was up to about 1 eV too narrow in ionic ones.", "Coordinates of k are in the reciprocal axes of the conventional cell.", "The remaining notes are on the crystal's structure and ground state.", "The gap in r²SCAN+rVV10 is typically 20 to 30% too narrow, by our tests."], "caution": "Some of these results are doubtful; see the notes after them.", "structure": {"cell": {"a": 6.38, "b": 6.663, "c": 6.867, "alpha": 86.74, "beta": 88.55, "gamma": 82.92}, "sites": [["Sc", "2i", 0.2025, 0.1953, 0.0612], ["P", "2i", 0.3036, 0.7622, 0.8062], ["Se", "2i", 0.1013, 0.5218, 0.7656], ["Se", "2i", 0.3986, 0.7786, 0.113], ["Se", "2i", 0.4156, 0.2591, 0.3787], ["S", "2i", 0.0843, 0.0142, 0.753]], "relaxed_in": "r²SCAN+rVV10", "starting_structure": "a calculated one from the Open Quantum Materials Database"}, "values": {"refractive_index_at_long_wavelengths": 2.63, "electronic_permittivity": 6.92, "refractive_index_at_589_nm": 2.9, "refractive_index_at_589_nm_by_polarisation": {"at 41° from c": 2.71, "at 38° from b": 2.88, "at 5° from a": 3.09}, "birefringence_at_long_wavelengths": 0.274, "birefringence_at_589_nm": 0.378, "abbe_number": null, "onset_of_direct_absorption_at_1_per_μm_eV": 2.19, "onset_above_band_gap_eV": 0.3, "onset_of_direct_absorption_at_10_per_μm_eV": 2.98, "direct_absorption_at_589_nm_per_μm": 0.88, "efficiency_of_an_ideal_solar_cell_0.5_μm_thick_by_direct_absorption_percent": 17.0}, "ground_state": {"method": "r²SCAN+rVV10", "program": "dft", "energy_above_hull_meV_per_atom": 1, "magnetic_order": "none"}, "notes_on_the_results": {"notes": ["Every transition is moved up by 0.58 eV, which makes the least direct gap 1.98 eV, as in HSE06. The band gap in HSE06 is 1.89 eV, and without phonons nothing is absorbed between the two.", "The transition across r²SCAN+rVV10's least direct gap, at a point near k = (0.1, 0.03, 0.37), is weak: its Kane energy 2|p|²/m is 0.10 eV, as a mean over polarisations. The first transition at that point whose mean Kane energy is 1 eV or more lies 1.81 eV higher.", "Some polarisation reaches 1 per μm at 2.00 eV, and at 2.55 eV all of them do, a spread of 0.55 eV. The first polarisation lies at 31° from a and the last at 45° from b, 88° apart.", "Up to 9 eV, the mean ε₂, smoothed by 0.1 eV, has a peak of 8.9 at 5.5 eV.", "Light of 589 nm lies above the direct gap, so the index there is the real part of a complex one, which we haven't tested and which can change fast with the wavelength. The mean index rises by 0.2429 from 656 to 486 nm, for an Abbe number of 7.8, which doesn't count, since the crystal absorbs at or near those wavelengths.", "Sunlight (AM1.5G) offers 17.1 mA/cm² above the band gap of 1.89 eV, of which a film 500 nm thick on a mirror, with no reflection at its front, absorbs 11.6 by direct transitions. With only the radiative loss of a perfect absorber with that gap, a film's efficiency would be 17.0%."]}, "run_times": {"this_property": ["HSE06 single point with band energies (12 atoms, 60 k-points, bands at 8 k-points): 29 s on 32 vCPUs (AMD EPYC).", "r²SCAN+rVV10 single point with independent-particle optics (12 atoms, 60 k-points, 134 bands, k·p interpolation between the k-points): 26 s on 16 vCPUs (AMD EPYC).", "r²SCAN+rVV10 single point with independent-particle optics (12 atoms, 60 k-points, 1 k-point for the optics, 29 empty bands): 15 s on 16 vCPUs (AMD EPYC).", "Together these used 26 vCPU-minutes."]}}